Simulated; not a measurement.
{"formula": "Na2BeGe2O6", "space_group": "Fdd2", "property": "electric field gradients and quadrupole couplings", "method": {"name": "r²SCAN", "program": "dft", "known_error": "In our tests on 74 crystals, 83 quadrupole couplings of various elements lay typically 10% from the measured ones, and within 25% four times in five, though small ones can be far off."}, "notes": ["The gradients are for atoms at rest. Vzz is the tensor's principal value of largest size. A coupling is the size of eQVzz/h, for the isotope's tabulated quadrupole moment Q (Stone, IAEA, INDC(NDS)-0833, 2021). A site's number counts its element's sites in the structure's order.", "The remaining notes are on the crystal's structure and ground state.", "The gap in r²SCAN is typically 20 to 30% too narrow, by our tests."], "caution": "Some of these results are doubtful; see the notes after them.", "values": {"sites": {"Na1": {"Vzz_1e21_V_per_m2": -0.74, "asymmetry": 0.02, "Vzz_axis": "at 21° to its shortest bond (to O)", "isotope": "23Na", "quadrupole_coupling_size_MHz": 1.87, "highest_NQR_line_MHz": 0.934}, "Na2": {"Vzz_1e21_V_per_m2": 1.63, "asymmetry": 0.83, "Vzz_axis": "along b", "isotope": "23Na", "quadrupole_coupling_size_MHz": 4.09, "highest_NQR_line_MHz": 2.27}, "Na3": {"Vzz_1e21_V_per_m2": -1.27, "asymmetry": 0.75, "Vzz_axis": "at 43° to its shortest bond (to O)", "isotope": "23Na", "quadrupole_coupling_size_MHz": 3.21, "highest_NQR_line_MHz": 1.75}, "Na4": {"Vzz_1e21_V_per_m2": -0.85, "asymmetry": 0.4, "Vzz_axis": "at 68° to its shortest bond (to O)", "isotope": "23Na", "quadrupole_coupling_size_MHz": 2.15, "highest_NQR_line_MHz": 1.1}, "Be1": {"Vzz_1e21_V_per_m2": -0.059, "asymmetry": 0.49, "isotope": "9Be", "quadrupole_coupling_size_MHz": 0.075, "highest_NQR_line_MHz": 0.039}, "Be2": {"Vzz_1e21_V_per_m2": -0.079, "asymmetry": 0.8, "isotope": "9Be", "quadrupole_coupling_size_MHz": 0.101, "highest_NQR_line_MHz": 0.056}, "Ge1": {"Vzz_1e21_V_per_m2": -9.37, "asymmetry": 0.79, "isotope": "73Ge", "quadrupole_coupling_size_MHz": 44.4, "highest_NQR_line_MHz": 7.01}, "Ge2": {"Vzz_1e21_V_per_m2": -9.38, "asymmetry": 0.64, "isotope": "73Ge", "quadrupole_coupling_size_MHz": 44.5, "highest_NQR_line_MHz": 7.16}, "Ge3": {"Vzz_1e21_V_per_m2": -8.71, "asymmetry": 0.84, "isotope": "73Ge", "quadrupole_coupling_size_MHz": 41.3, "highest_NQR_line_MHz": 6.46}, "Ge4": {"Vzz_1e21_V_per_m2": -8.36, "asymmetry": 0.81, "isotope": "73Ge", "quadrupole_coupling_size_MHz": 39.6, "highest_NQR_line_MHz": 6.24}, "O1": {"Vzz_1e21_V_per_m2": 10.6, "asymmetry": 0.54, "isotope": "17O", "quadrupole_coupling_size_MHz": 6.59, "highest_NQR_line_MHz": 1.88}, "O2": {"Vzz_1e21_V_per_m2": 10.7, "asymmetry": 0.56, "isotope": "17O", "quadrupole_coupling_size_MHz": 6.62, "highest_NQR_line_MHz": 1.88}, "O3": {"Vzz_1e21_V_per_m2": 10.3, "asymmetry": 0.19, "isotope": "17O", "quadrupole_coupling_size_MHz": 6.39, "highest_NQR_line_MHz": 1.9}, "O4": {"Vzz_1e21_V_per_m2": 9.93, "asymmetry": 0.08, "isotope": "17O", "quadrupole_coupling_size_MHz": 6.15, "highest_NQR_line_MHz": 1.84}, "O5": {"Vzz_1e21_V_per_m2": 10.4, "asymmetry": 0.45, "isotope": "17O", "quadrupole_coupling_size_MHz": 6.45, "highest_NQR_line_MHz": 1.87}, "O6": {"Vzz_1e21_V_per_m2": 10.1, "asymmetry": 0.09, "isotope": "17O", "quadrupole_coupling_size_MHz": 6.28, "highest_NQR_line_MHz": 1.88}, "O7": {"Vzz_1e21_V_per_m2": 10.3, "asymmetry": 0.1, "isotope": "17O", "quadrupole_coupling_size_MHz": 6.35, "highest_NQR_line_MHz": 1.9}, "O8": {"Vzz_1e21_V_per_m2": 10.4, "asymmetry": 0.19, "isotope": "17O", "quadrupole_coupling_size_MHz": 6.45, "highest_NQR_line_MHz": 1.92}, "O9": {"Vzz_1e21_V_per_m2": 10.0, "asymmetry": 0.1, "isotope": "17O", "quadrupole_coupling_size_MHz": 6.19, "highest_NQR_line_MHz": 1.85}}}, "structure": {"cell": {"a": 7.108, "b": 21.506, "c": 21.531}, "sites": [["Na", "8a", 0, 0, 0], ["Na", "8a", 0, 0, 0.3669], ["Na", "16b", 0.0108, 0.1721, 0.8849], ["Na", "16b", 0.0141, 0.1578, 0.5231], ["Be", "8a", 0, 0, 0.2248], ["Be", "16b", 0.0149, 0.1688, 0.6811], ["Ge", "8a", 0, 0, 0.513], ["Ge", "8a", 0, 0, 0.8586], ["Ge", "16b", 0.0056, 0.1849, 0.3719], ["Ge", "16b", 0.0122, 0.1488, 0.0307], ["O", "16b", 0.0301, 0.4042, 0.593], ["O", "16b", 0.0299, 0.4351, 0.3082], ["O", "16b", 0.047, 0.4328, 0.9719], ["O", "16b", 0.0475, 0.2648, 0.1497], ["O", "16b", 0.0496, 0.2591, 0.8126], ["O", "16b", 0.0616, 0.2287, 0.4365], ["O", "16b", 0.0667, 0.0551, 0.2731], ["O", "16b", 0.0702, 0.1167, 0.6267], ["O", "16b", 0.0749, 0.1055, 0.9668]], "relaxed_in": "r²SCAN", "starting_structure": "a calculated one from the Materials Project"}, "ground_state": {"method": "r²SCAN", "program": "dft", "energy_above_hull_meV_per_atom": 0, "magnetic_order": "none"}, "notes_on_the_results": {"notes": ["Where the asymmetry is near 1, Vzz's sign and axis say little."]}, "run_times": {"this_property": ["r²SCAN single point with electric field gradients (66 atoms, 48 k-points): 50 s on 16 vCPUs (Intel Xeon)."]}}